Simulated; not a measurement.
{"formula": "CaAu3Al3", "space_group": "P2_1/m", "property": "Mössbauer parameters", "of": {"nucleus": "197Au"}, "method": {"name": "r²SCAN", "program": "dft", "known_error": "Those of linear gold(I) were 11 to 38% too small, and those of square-planar gold(III) up to 1.9 mm/s off, most of all where the measured one is near zero."}, "notes": ["Spin–orbit coupling is left out, which can move the gradients at and beside Au. In our tests it moved some heavy elements' by next to nothing, and Bi's in Bi₂Se₃ by over half.", "The line was fitted to shifts from −1.47 to +2.45 mm/s, so one outside that range may be further off."], "values": {"sites": {"Au1": {"isomer_shift_mm_per_s": null, "quadrupole_splitting_mm_per_s": 2.05, "Vzz_1e21_V_per_m2": 19.3, "asymmetry": 0.04, "Vzz_axis": "at 79° to its shortest bond (to Al)"}, "Au2": {"isomer_shift_mm_per_s": null, "quadrupole_splitting_mm_per_s": 1.62, "Vzz_1e21_V_per_m2": 15.3, "asymmetry": 0.04, "Vzz_axis": "towards a neighbouring Al"}, "Au3": {"isomer_shift_mm_per_s": null, "quadrupole_splitting_mm_per_s": 2.67, "Vzz_1e21_V_per_m2": 25.1, "asymmetry": 0.16, "Vzz_axis": "at 72° to its shortest bond (to Al)"}}}, "structure": {"cell": {"a": 7.844, "b": 4.55, "c": 8.515, "beta": 117.88}, "sites": [["Ca", "2e", 0.08, 0.25, 0.3524], ["Au", "2e", 0.2768, 0.25, 0.7691], ["Au", "2e", 0.6226, 0.25, 0.379], ["Au", "2e", 0.8759, 0.25, 0.9208], ["Al", "2e", 0.2661, 0.25, 0.0714], ["Al", "2e", 0.5524, 0.25, 0.6421], ["Al", "2e", 0.6287, 0.25, 0.0671]], "relaxed_in": "r²SCAN", "starting_structure": "a calculated one from the Alexandria database"}, "ground_state": {"method": "r²SCAN", "program": "dft", "energy_above_hull_meV_per_atom": 73, "magnetic_order": "none"}, "notes_on_the_results": {"notes": ["The parameters are for atoms at rest. Velocities are for the γ ray of 77.3 keV. The splitting has the sign of eQVzz, for the ground level's tabulated quadrupole moment Q of +547 mb (Stone, IAEA, INDC(NDS)-0833, 2021). A site's number counts its element's sites in the structure's order.", "At Au1 the isomer shift comes out as +4.48 mm/s.", "At Au2 the isomer shift comes out as +4.52 mm/s.", "At Au3 the isomer shift comes out as +4.62 mm/s.", "By Löwdin's projections in the DFT code, Au1's d orbitals hold 9.59 electrons, and dxy + dx²−y² − (dxz + dyz)/2 − dz² is −0.06, with z along the axis of Vzz; Au2's d orbitals hold 9.59 electrons, and dxy + dx²−y² − (dxz + dyz)/2 − dz² is −0.05, with z along the axis of Vzz; Au3's d orbitals hold 9.59 electrons, and dxy + dx²−y² − (dxz + dyz)/2 − dz² is −0.06, with z along the axis of Vzz. These counts move charge from anions to cations, so they compare only between sites with like neighbours, and to about 0.03 electron. A positive imbalance makes Vzz more positive, but uneven p orbitals, which aren't counted, often outweigh it.", "The isomer shift is against a source in Pt, from the density at the nucleus by a straight line that is fitted to the measured shifts of 12 sites. It misses those by nearly a fifth of their range, so the shift isn't given as a value."]}, "run_times": {"this_property": ["r²SCAN single point with electric field gradients (14 atoms, 770 k-points): 95 s on 4 vCPUs (Intel Xeon).", "r²SCAN single point with electric field gradients on a coarser k-mesh as a check (14 atoms, 336 k-points): 66 s on 4 vCPUs (Intel Xeon).", "r²SCAN single point (14 atoms, 336 k-points): 20 s on 16 vCPUs (AMD EPYC).", "Together these used 16 vCPU-minutes."]}}